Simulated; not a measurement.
{"formula": "LaAuAl2", "space_group": "Cmcm", "property": "electric field gradients and quadrupole couplings", "method": {"name": "r²SCAN", "program": "dft", "known_error": "These runs use's own PAW data, which differ from the ground state's."}, "notes": ["The gradients are for atoms at rest. Vzz is the tensor's principal value of largest size. A coupling is the size of eQVzz/h, for the isotope's tabulated quadrupole moment Q (Stone, IAEA, INDC(NDS)-0833, 2021).", "Spin–orbit coupling is left out, which can move the gradients at and beside Au. In our tests it moved some heavy elements' by next to nothing, and Bi's in Bi₂Se₃ by over half."], "caution": "Some of these results are doubtful; see the notes after them.", "structure": {"cell": {"a": 4.615, "b": 10.687, "c": 6.879}, "sites": [["La", "4c", 0, 0.0821, 0.25], ["Au", "4c", 0, 0.7916, 0.25], ["Al", "8f", 0, 0.3694, 0.0552]], "relaxed_in": "r²SCAN", "starting_structure": "a calculated one from the Alexandria database"}, "values": {"sites": {"La": {"Vzz_1e21_V_per_m2": 9.96, "asymmetry": 0.35, "isotope": "139La", "quadrupole_coupling_size_MHz": 49.6, "highest_NQR_line_MHz": 10.5}, "Au": {"Vzz_1e21_V_per_m2": 6.98, "asymmetry": 0.94, "Vzz_axis": "along c", "isotope": "197Au", "quadrupole_coupling_size_MHz": 92.3, "highest_NQR_line_MHz": 52.6}, "Al": {"Vzz_1e21_V_per_m2": 0.99, "asymmetry": 0.84, "isotope": "27Al", "quadrupole_coupling_size_MHz": 3.5, "highest_NQR_line_MHz": 0.95}}}, "ground_state": {"method": "r²SCAN", "program": "dft", "energy_above_hull_meV_per_atom": 87, "magnetic_order": "none"}, "notes_on_the_results": {"notes": ["By Löwdin's projections in the DFT code, Au's d orbitals hold 9.49 electrons, and dxy + dx²−y² − (dxz + dyz)/2 − dz² is +0.01, with z along the axis of Vzz. These counts move charge from anions to cations, so they compare only between sites with like neighbours, and to about 0.03 electron. A positive imbalance makes Vzz more positive, but uneven p orbitals, which aren't counted, often outweigh it.", "The gradient at Au is less sure than the known error says. Those of linear gold(I) were 11 to 38% too small, and those of square-planar gold(III) up to 1.9 mm/s off, most of all where the measured one is near zero.", "At La and Al, a coarser mesh of k-points may change the gradient by up to a quarter, or by 0.04 × 10²¹ V/m² where it is small.", "Where the asymmetry is near 1, Vzz's sign and axis say little."]}, "run_times": {"this_property": ["r²SCAN single point with electric field gradients (8 atoms, 2,304 k-points): 79 s on 4 vCPUs (Intel Xeon).", "r²SCAN single point with electric field gradients on a coarser k-mesh as a check (8 atoms, 1,120 k-points): 48 s on 4 vCPUs (Intel Xeon).", "r²SCAN single point (8 atoms, 576 k-points): 16 s on 4 vCPUs (AMD EPYC).", "Together these used 9.5 vCPU-minutes."]}}